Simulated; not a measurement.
{"formula": "NaYNiH6", "space_group": "F-43m", "property": "relaxed structure and formation energy", "method": {"name": "r²SCAN", "program": "dft", "known_error": "On magnetic metals in our tests, it missed measured formation enthalpies by 0.08 eV per atom and volumes by 2% on average. Its competing phases and elements may have used any of our builds. Put on one zero, their energies agreed within 0.13 meV per atom in nine of ten, but about one magnetic run in fifty ended in another state."}, "notes": ["A learned potential took the relaxation's first steps, and DFT finished it. No distortion of lower symmetry was looked for, except any that an order of spins or orbitals brings, so the crystal may be unstable against one.", "The hull is built from a list of measured and predicted phases of these elements, in the same method. Most of those were relaxed by a learned potential and then loosely by DFT, which in a few left the potential's cell as it was.", "In our tests the cohesive energies of 22 transition metals missed by 0.4 eV per atom on average, and a compound carries its elements' errors in proportion.", "The states at the Fermi level are averaged over about 0.1 eV.", "The formation energy leaves out zero-point energy, which matters with so much hydrogen.", "Our list of phases has no other structure of this formula, so none was compared."], "caution": "Some of these results are doubtful; see the notes after them.", "values": {"formation_energy_eV_per_atom": -0.4, "energy_above_hull_meV_per_atom": 51, "cohesive_energy_eV_per_atom": 3.05, "band_gap_eV": 0.0, "states_at_fermi_level_per_eV_per_atom": 0.05, "unenhanced_sommerfeld_coefficient_mJ_per_K2_per_mol_of_atoms": 0.11, "density_g_per_cm3": 3.7, "volume_Å3_per_atom": 8.81, "magnetic_order": "antiferromagnetic", "kind_of_order_is_decided_in_this_method": true, "net_moment_μB_per_formula_unit": 0.0, "dimensions_of_bonding": 3, "is_polar": false, "nearest_neighbours_Å": {"Ni–H": 1.63, "Na–H": 2.41, "Y–H": 2.41}, "neighbours": {"Na": "12 H at 2.41 Å [NaH₁₂ cuboctahedron]", "Y": "12 H at 2.41 Å and 4 Ni at 2.95 Å [YH₁₂ cuboctahedron]", "Ni": "6 H at 1.63 Å, 4 Y at 2.95 Å and 4 Na at 2.95 Å [NiH₆ octahedron]", "H": "1 Ni at 1.63 Å, 2 Na at 2.41 Å and 2 Y at 2.41 Å"}, "shortest_distances_of_other_pairs_Å": {"Na–Y": 3.41}, "lowest_mixture_of_other_formulas": [{"formula": "Na2NiH5", "space_group": "P4/mmm", "share_of_atoms": 0.444, "formation_energy_eV_per_atom": -0.253, "structure_is_from": "Alexandria"}, {"formula": "YNiH4", "space_group": "Cmcm", "share_of_atoms": 0.333, "formation_energy_eV_per_atom": -0.542, "structure_is_from": "OQMD"}, {"formula": "YH3", "space_group": "P6_3cm", "share_of_atoms": 0.222, "formation_energy_eV_per_atom": -0.714, "structure_is_from": "the Materials Project"}], "energy_above_that_mixture_meV_per_atom": 51}, "structure": {"cell": {"a": 6.82}, "sites": [["Na", "4a", 0, 0, 0], ["Y", "4b", 0.5, 0.5, 0.5], ["Ni", "4c", 0.25, 0.25, 0.25], ["H", "24g", 0.0112, 0.25, 0.25]], "relaxed_in": "r²SCAN", "before_relaxation": {"source": "a calculated one, made by putting other elements into a structure from the Materials Project or the Crystallography Open Database and relaxing it with the learned potential PET-OMat", "space_group": "F-43m", "cell": {"a": 6.797}, "sites": [["Na", "4a", 0, 0, 0], ["Y", "4b", 0.5, 0.5, 0.5], ["Ni", "4c", 0.25, 0.25, 0.25], ["H", "24g", 0.0108, 0.25, 0.25]]}}, "notes_on_the_results": {"notes": ["Through its 12 H, Na shares faces with 6 Y and 4 Ni, and corners with 12 Na. Through its 12 H, Y shares faces with 6 Na and 4 Ni, and corners with 12 Y. Through its 6 H, Ni shares faces with 4 Na and 4 Y.", "The formation energy is relative to bcc Na, hcp Y (ferromagnetic in r²SCAN, unlike the real metal; the moments lower that metal by about 40 meV per Y atom), ferromagnetic fcc Ni and H₂ molecules.", "Only some starts reach its moments, and DFT often gives such a metal moments that the real one lacks, so this one's may not be real.", "In its magnetic order, a distortion strains the crystal by up to 1.2% and shifts atoms by up to 0.01 Å, which is averaged out in the structure that is given.", "It has no gap, as the valence and conduction bands overlap, by at least 0.26 eV."]}, "run_times": {"relaxation_and_ground_state": ["r²SCAN single point, 9 runs: from 6 s (9 atoms, 8×8×8 k-mesh, light settings) to 32 s (18 atoms, 216 k-points, spin-polarised, light settings) on 4 vCPUs (Intel Xeon), summing to 2.2 min.", "r²SCAN single point, 2 runs (18 atoms, spin-polarised): 11 s (256 k-points, light settings) and 12 s (500 k-points) on 16 vCPUs.", "r²SCAN relaxation, 4 runs (9 atoms, 8×8×8 k-mesh, spin-polarised): from 23 s (7 steps) to 50 s (6 steps) on 4 vCPUs (Intel Xeon), summing to 2.5 min.", "r²SCAN relaxation (18 atoms, 256 k-points, spin-polarised, 5 steps): 18 s on 16 vCPUs (Intel Xeon).", "r²SCAN single point with band energies, 3 runs (18 atoms, 500 k-points, spin-polarised): from 27 s (bands at 6 k-points) to 38 s (bands at 442 k-points) on 16 vCPUs (Intel Xeon), summing to 95 s.", "Together these used 55 vCPU-minutes."]}}